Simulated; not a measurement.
{"formula": "C14H24F4N4Ti", "space_group": "P-1", "property": "electric field gradients and quadrupole couplings", "method": {"name": "r²SCAN+rVV10", "program": "dft", "known_error": "In our tests on 74 crystals, 83 quadrupole couplings of various elements lay typically 10% from the measured ones, and within 25% four times in five, though small ones can be far off."}, "notes": ["The gradients are for atoms at rest. Vzz is the tensor's principal value of largest size. A coupling is the size of eQVzz/h, for the isotope's tabulated quadrupole moment Q (Stone, IAEA, INDC(NDS)-0833, 2021). A site's number counts its element's sites in the structure's order.", "Our tests had no ²H, and no ¹⁴N in a molecule. Where water or a CH₃, NH₃ or NH₄ group turns, a measured coupling is an average, and can be far smaller.", "The remaining notes are on the crystal's structure and ground state.", "In a crystal of molecules, the gap in r²SCAN+rVV10 was typically 35 to 45% narrower than by G₀W₀ in our tests."], "caution": "Some of these results are doubtful; see the notes after them.", "values": {"sites": {"N1": {"Vzz_1e21_V_per_m2": -4.89, "asymmetry": 0.21, "Vzz_axis": "at 89° to its shortest bond (to C)", "isotope": "14N", "quadrupole_coupling_size_MHz": 2.42, "highest_NQR_line_MHz": 1.94}, "N2": {"Vzz_1e21_V_per_m2": -4.84, "asymmetry": 0.19, "Vzz_axis": "at 90° to its shortest bond (to C)", "isotope": "14N", "quadrupole_coupling_size_MHz": 2.39, "highest_NQR_line_MHz": 1.91}, "H1": {"Vzz_1e21_V_per_m2": 2.79, "asymmetry": 0.04, "isotope": "2H", "quadrupole_coupling_size_MHz": 0.193, "highest_NQR_line_MHz": 0.147}, "H2": {"Vzz_1e21_V_per_m2": 2.75, "asymmetry": 0.1, "isotope": "2H", "quadrupole_coupling_size_MHz": 0.19, "highest_NQR_line_MHz": 0.148}, "H3": {"Vzz_1e21_V_per_m2": 2.69, "asymmetry": 0.04, "isotope": "2H", "quadrupole_coupling_size_MHz": 0.186, "highest_NQR_line_MHz": 0.141}, "H4": {"Vzz_1e21_V_per_m2": 2.7, "asymmetry": 0.03, "isotope": "2H", "quadrupole_coupling_size_MHz": 0.187, "highest_NQR_line_MHz": 0.141}, "H5": {"Vzz_1e21_V_per_m2": 2.77, "asymmetry": 0.05, "isotope": "2H", "quadrupole_coupling_size_MHz": 0.192, "highest_NQR_line_MHz": 0.146}, "H6": {"Vzz_1e21_V_per_m2": 2.74, "asymmetry": 0.08, "isotope": "2H", "quadrupole_coupling_size_MHz": 0.189, "highest_NQR_line_MHz": 0.145}, "H7": {"Vzz_1e21_V_per_m2": 2.76, "asymmetry": 0.07, "isotope": "2H", "quadrupole_coupling_size_MHz": 0.19, "highest_NQR_line_MHz": 0.146}, "H8": {"Vzz_1e21_V_per_m2": 2.74, "asymmetry": 0.09, "isotope": "2H", "quadrupole_coupling_size_MHz": 0.19, "highest_NQR_line_MHz": 0.146}, "H9": {"Vzz_1e21_V_per_m2": 2.79, "asymmetry": 0.04, "isotope": "2H", "quadrupole_coupling_size_MHz": 0.193, "highest_NQR_line_MHz": 0.146}, "H10": {"Vzz_1e21_V_per_m2": 2.79, "asymmetry": 0.04, "isotope": "2H", "quadrupole_coupling_size_MHz": 0.193, "highest_NQR_line_MHz": 0.146}, "H11": {"Vzz_1e21_V_per_m2": 2.67, "asymmetry": 0.08, "isotope": "2H", "quadrupole_coupling_size_MHz": 0.184, "highest_NQR_line_MHz": 0.142}, "H12": {"Vzz_1e21_V_per_m2": 2.78, "asymmetry": 0.08, "isotope": "2H", "quadrupole_coupling_size_MHz": 0.192, "highest_NQR_line_MHz": 0.148}, "Ti": {"Vzz_1e21_V_per_m2": 5.1, "asymmetry": 0.21, "isotope": "49Ti", "quadrupole_coupling_size_MHz": 30.4, "highest_NQR_line_MHz": 6.5}, "C1": {"Vzz_1e21_V_per_m2": 1.2, "asymmetry": 0.13}, "C2": {"Vzz_1e21_V_per_m2": 3.37, "asymmetry": 0.24}, "C3": {"Vzz_1e21_V_per_m2": -4.35, "asymmetry": 0.16}, "C4": {"Vzz_1e21_V_per_m2": 1.02, "asymmetry": 0.87}, "C5": {"Vzz_1e21_V_per_m2": -2.12, "asymmetry": 0.59}, "C6": {"Vzz_1e21_V_per_m2": -2.04, "asymmetry": 0.73}, "C7": {"Vzz_1e21_V_per_m2": 3.52, "asymmetry": 0.21}, "F1": {"Vzz_1e21_V_per_m2": -3.36, "asymmetry": 0.85}, "F2": {"Vzz_1e21_V_per_m2": -3.61, "asymmetry": 0.76}}}, "structure": {"cell": {"a": 7.898, "b": 8.205, "c": 7.924, "alpha": 115.83, "beta": 98.64, "gamma": 113.68}, "sites": [["N", "2i", 0.353, 0.4898, 0.1859], ["N", "2i", 0.486, 0.3324, 0.2505], ["H", "2i", 0.0478, 0.2686, 0.6114], ["H", "2i", 0.059, 0.4013, 0.0548], ["H", "2i", 0.1167, 0.5323, 0.6892], ["H", "2i", 0.0915, 0.3531, 0.4444], ["H", "2i", 0.1878, 0.0854, 0.6548], ["H", "2i", 0.2222, 0.6759, 0.2504], ["H", "2i", 0.2359, 0.5763, 0.0077], ["H", "2i", 0.372, 0.0454, 0.2299], ["H", "2i", 0.4103, 0.1642, 0.8356], ["H", "2i", 0.3758, 0.0516, 0.576], ["H", "2i", 0.4054, 0.8736, 0.8212], ["H", "2i", 0.3886, 0.7451, 0.568], ["Ti", "1a", 0, 0, 0], ["C", "2i", 0.1418, 0.4036, 0.6042], ["C", "2i", 0.2089, 0.5389, 0.1209], ["C", "2i", 0.305, 0.3051, 0.172], ["C", "2i", 0.3493, 0.1572, 0.6976], ["C", "2i", 0.3555, 0.4717, 0.6907], ["C", "2i", 0.4408, 0.3707, 0.7313], ["C", "2i", 0.517, 0.1791, 0.2731], ["F", "2i", 0.049, 0.9573, 0.2084], ["F", "2i", 0.1222, 0.8555, 0.882]], "relaxed_in": "r²SCAN+rVV10", "starting_structure": "a measured one from the Crystallography Open Database"}, "ground_state": {"method": "r²SCAN+rVV10", "program": "dft", "energy_above_hull_meV_per_atom": 143, "magnetic_order": "none"}, "notes_on_the_results": {"notes": ["By Löwdin's projections, N1's p orbital along the axis of Vzz holds 1.46 electrons, and the two across it 1.19 each on average; N2's p orbital along the axis of Vzz holds 1.46 electrons, and the two across it 1.19 each on average. These counts move charge from anions to cations, so they compare only between sites with like neighbours, and to about 0.03 electron. In our tests such counts followed large changes of a gradient, but not always those of about 10%.", "Where the asymmetry is near 1, Vzz's sign and axis say little.", "The remaining notes are on the crystal's structure and ground state.", "Its volume ends 7% smaller than in the measured structure from which it began. The calculation leaves out thermal and zero-point expansion."]}, "run_times": {"this_property": ["r²SCAN+rVV10 single point with electric field gradients (47 atoms, 120 k-points): 19 s on 16 vCPUs (AMD EPYC).", "r²SCAN+rVV10 single point (47 atoms, 120 k-points): 49 s on 16 vCPUs (Intel Xeon).", "Together these used 18 vCPU-minutes."]}}